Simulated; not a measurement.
{"material": "amorphous Si₆₇B₁₉Al₁₄ oxynitride with 60% N", "nominal_atomic_percent": {"Al": 5.81, "B": 7.88, "N": 35.12, "O": 23.41, "Si": 27.78}, "how_its_cells_were_made": "The learned potential PET-MAD-S 1.6 cooled 6 melts of about 101 atoms (starting temperature 4000 to 4300 K) at 110 to 120 K/ps, with its pressure corrected to DFT's, to 45% of their starting temperature, and then to 300 K in a few ps. VASP, in r²SCAN+rVV10 without spin, then relaxed each glass's atoms and volume at 0 K. Springs kept the hot anions from pairing. So fast a quench leaves more disorder than a real glass has, and the composition may really crystallise or unmix.", "cell": "Number 2 of 6. One cell's values scatter about the glass's.", "atoms_in_the_cell": {"Al": 6, "B": 8, "N": 36, "O": 25, "Si": 29}, "structure": {"method": "A learned potential's quench, last relaxed in r²SCAN+rVV10 by our DFT code.", "cubic_cell_side_angstrom": 10.968, "positions_angstrom": {"Al": [[9.06, 2.88, 7.82], [5.21, 4.88, 5.99], [1.91, 7.27, 8.0], [10.97, 10.41, 4.8], [0.0, 3.32, 0.63], [8.14, 2.27, 1.19]], "B": [[8.82, 4.95, 0.77], [9.47, 6.8, 9.92], [1.47, 10.03, 2.86], [9.44, 6.23, 4.42], [1.98, 7.87, 4.93], [1.76, 8.85, 6.46], [4.5, 10.22, 9.57], [10.68, 8.19, 3.33]], "N": [[2.52, 2.24, 9.62], [8.7, 5.82, 10.54], [0.72, 4.63, 10.31], [2.86, 10.24, 2.68], [7.2, 7.96, 6.69], [1.27, 9.03, 7.74], [2.29, 6.95, 9.77], [5.73, 10.71, 10.15], [8.03, 7.0, 4.22], [3.47, 7.96, 1.27], [6.32, 10.66, 7.44], [10.58, 7.56, 10.38], [3.8, 1.35, 6.55], [1.29, 9.11, 5.13], [5.24, 6.62, 5.27], [7.8, 3.97, 0.63], [1.3, 6.37, 1.37], [10.48, 6.79, 3.43], [2.68, 7.64, 6.27], [0.53, 0.07, 3.15], [2.09, 3.15, 1.0], [9.87, 1.69, 0.39], [9.96, 4.68, 1.69], [4.68, 9.36, 6.08], [0.08, 2.5, 2.53], [7.1, 5.04, 6.04], [10.58, 10.44, 9.36], [2.75, 7.28, 3.89], [5.56, 10.06, 1.96], [7.07, 9.77, 4.65], [9.8, 9.16, 3.93], [9.35, 4.63, 4.36], [4.87, 0.76, 3.98], [4.03, 1.1, 1.05], [3.81, 0.04, 8.6], [2.85, 2.16, 3.6]], "O": [[9.61, 4.48, 7.09], [4.7, 3.49, 5.11], [7.94, 3.53, 8.92], [4.91, 2.79, 8.67], [10.32, 10.12, 0.95], [4.38, 5.06, 7.52], [8.42, 2.58, 6.21], [8.16, 0.69, 9.4], [9.53, 9.16, 7.22], [10.27, 2.02, 8.67], [6.06, 5.12, 9.62], [7.72, 9.06, 9.13], [9.84, 6.65, 5.8], [0.66, 6.09, 7.74], [1.62, 9.26, 10.86], [4.79, 8.77, 3.73], [6.85, 1.21, 1.08], [4.1, 8.96, 9.84], [9.14, 6.86, 8.39], [8.47, 2.47, 2.89], [10.88, 0.1, 6.43], [3.6, 4.65, 10.04], [0.94, 8.65, 2.61], [1.35, 0.71, 0.73], [1.28, 4.6, 3.29]], "Si": [[3.67, 1.75, 8.36], [8.29, 8.65, 4.24], [1.68, 3.1, 2.75], [4.13, 7.85, 5.17], [4.53, 10.79, 7.05], [8.37, 8.28, 7.86], [0.26, 5.63, 2.47], [4.08, 2.04, 4.96], [0.95, 6.32, 10.61], [2.21, 7.43, 2.3], [5.74, 10.28, 3.69], [9.75, 0.94, 9.75], [3.6, 0.85, 2.76], [4.14, 9.15, 2.23], [6.91, 6.64, 5.51], [8.46, 4.11, 5.74], [9.67, 3.49, 3.1], [7.52, 4.57, 10.03], [5.6, 0.35, 0.76], [0.0, 9.33, 10.63], [10.86, 10.04, 7.69], [2.25, 3.85, 10.34], [10.92, 0.68, 1.63], [2.88, 8.27, 10.62], [2.59, 1.61, 0.27], [10.17, 6.0, 7.2], [6.4, 9.41, 6.27], [7.01, 10.58, 9.03], [4.77, 4.42, 8.93]]}}, "density": {"method": "The volume that VASP's r²SCAN+rVV10 gave after the learned potential's quench.", "known_error": "It was 4% from the measured density (root mean square) in 45 oxide glasses and dense films.", "g_per_cm3": 2.48}, "thermal_conductivity": {"method": "Calculated by the harmonic theory of Allen and Feldman, in r²SCAN+rVV10 without spin, by our plane-wave PAW DFT code. That relaxed the cell's atoms again at its volume, to 0.003 eV/Å, and found its force constants by perturbation theory, at 500 eV and Γ. They were interpolated to 4×4×4 wavevectors, with the long-ranged forces of the Born charges. A mode's diffusivity sums its couplings to the others by the heat flux, and we gave that sum's delta function a Gaussian's standard deviation of 1.7 meV, which is four spacings of the lower half of the modes. The modes have Bose–Einstein statistics, and the structure is frozen at every temperature. Anharmonicity, the long free paths of sound waves, any electrons' heat and a film's interfaces are left out.", "known_error": "It usually reads low, and it failed its check on films. For about 55 bulk oxide glasses at room temperature, it gave a median 0.8 of the measured value, and 0.65 to 1.1 for eight in ten. About a quarter of those were measured as diffusivities, which we multiplied by our own heat capacities. For 19 oxide and nitride films the median was 0.8 too, but that range was 0.5 to 1.6, and it predicted the changes between one laboratory's films no better than assuming none. In–Zn and In–Ga–Zn oxides read 0.45 to 0.75, and no oxide of Hf or Zr could be checked. Other temperatures are nearly unchecked, and the cold values can be much lower still, as Si₃N₄'s was at 100 K.", "cautions": ["Some of these results are doubtful; see the notes after them."], "at_300_k_w_per_m_k": 0.926, "along_x_y_and_z_at_300_k_w_per_m_k": [0.874, 0.91, 0.994], "by_temperature_w_per_m_k": {"100 K": 0.37, "150 K": 0.565, "200 K": 0.718, "250 K": 0.835, "300 K": 0.926, "400 K": 1.05, "500 K": 1.13, "600 K": 1.18}, "notes_on_the_results": {"cautions": ["In this cell, halving or doubling the Gaussian changes the value at 100 K by 12%."]}}, "dielectric_response": {"method": "Perturbation theory in r²SCAN+rVV10 by our DFT code, on a shifted 2×2×2 mesh, with the ions' part from the harmonic modes at Γ. One soft mode can dominate that part in a cell.", "known_error": "These weren't themselves checked against measurements. In 356 oxide cells both constants were a median 2% above those of a method in VASP, whose static constant erred by about 25% against measured oxides. That one was 1.6 to 1.8 times too high for five of nine films with much La or Zr, and only 0.4 to 0.6 of the four highest measured constants, those of Nb₂O₅, SrTa₂O₆, LaLuO₃ and a bismuth borate.", "electronic_dielectric_constant": 3.03, "static_dielectric_constant": 5.88, "mean_born_charges_e": {"Al": 2.68, "B": 1.96, "N": -2.14, "O": -1.81, "Si": 3.11}}, "run_times": ["r²SCAN+rVV10 relaxation, perturbation theory with a field and Allen–Feldman sums in our DFT code (104 atoms): 367 s on 16 vCPUs (AMD EPYC)."]}